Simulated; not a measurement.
{"material": "amorphous SiO₂/largely crystalline HfO₂ with an oxide layer of 50% Lu and 50% V", "family": "dipole layers between amorphous silica and largely crystalline hafnia", "design": {"dopant": "V", "codopant": "Lu", "share": 50}, "added_cations_1e14_per_cm2": {"Lu": 3.63, "V": 3.63}, "method": "Learned potentials made this structure. NEP89 quenched the two films, and PET-MAD relaxed them, and then, with every mass set to 25 u, melted the middle of the stack at 5000 K, held it at 3200 K for 4.5 ps, cooled it to 1400 K in 9 ps and then to 100 K, and relaxed it. r²SCAN at 500 eV (PAW, Γ point, dipole correction) then relaxed it for up to 12 steps, towards 0.12 eV/Å. Atoms tagged 0 stayed where the potentials put them, and those tagged 2 moved as one body. The undoped stacks' and crystalline oxides' values were calculated beforehand in the DFT code, with the same PAW files. A threshold shift is the vacuum step of a blank, which is the same stack with a layer of HfO₂, less this stack's.", "check_against_measurements": "This method missed its check: for six elements, differences between mean shifts were 0.32 V off, where 0.25 was allowed and predicting no change gives 0.44. That supports a large change's direction, and not its size. The other quantities are unchecked. No measured shift was compared for Lu. No measured shift was compared for V.", "limits": "There is no silicon channel, gate metal or fixed charge, and the layer was put at the interface by hand. The potentials have no explicit long-range electrostatics. PET-MAD's energies favour large dipoles more than r²SCAN's do, so it probably exaggerates differences between layers. The slab's free faces can set its gap. The melt's height is fixed by an assumed volume for each oxide, which the added thickness mostly repeats.", "note": "This is one small glass. Its step scatters from glass to glass by 0.6 to 1.2 V, depending on the layer, so only the mean of many is a prediction. A state's shares are as the DFT code divides it among the atoms, and another division would give other shares.", "zero_of_the_shifts": "The blank only adds HfO₂ to HfO₂, which should shift nothing, yet its vacuum step lies 0.26 ± 0.05 V from that of the stack with no layer, for an unknown cause. So the zero of these shifts is unsure by about that much, and those from the blank were mostly more negative than the measured ones. This layer's mean shift is negative from the blank and positive from the stack with no layer, so the calculation doesn't show which way it moves a threshold.", "threshold_shift_of_all_cells_V": {"mean": -0.132, "standard_error": 0.076, "cells": 128, "mean_from_the_stack_with_no_layer": 0.132}, "r2SCAN": {"vacuum_step_hafnia_less_silica_eV": -1.613, "slab_gap_eV": 2.559, "highest_filled_state_shares": {"O": 0.89, "Si": 0.0, "Hf": 0.05, "V": 0.0, "Lu": 0.06}, "lowest_empty_state_shares": {"O": 0.27, "Si": 0.0, "Hf": 0.03, "V": 0.7, "Lu": 0.01}, "threshold_shift_V": 0.865, "largest_force_left_eV_per_angstrom": 0.07, "dopants": {"Lu": {"effective_coordination_number": 4.98, "oxygen_bond_angstrom": 2.187, "share_of_its_oxygens_on_Si": 0.33, "share_of_its_oxygens_on_Hf": 0.33}, "V": {"effective_coordination_number": 3.84, "oxygen_bond_angstrom": 1.706, "share_of_its_oxygens_on_Si": 0.0, "share_of_its_oxygens_on_Hf": 0.53}}, "Si_O_Si_bridges": 47, "oxygens_on_one_Si": 3, "O_O_bonds": 0}, "structure_from_the_learned_potentials": {"cell_angstrom": [10.5, 10.5, 29.0], "elements": "O Si Si O Si Si O O O O O O O O Si Si O Si O O Si O Si O O O O O O O O O Si Si Si Si O Si O O O O O O O O O Si Si Si O O Si O Si Si Si O O Si O Si O O O O O O O O Si O O O O Hf O Hf Hf O O Hf O O Hf O O O O O O O O O Hf O O O O Hf Hf O Hf Hf Hf O O Hf O Hf O O Hf Hf Hf O Hf O Hf Hf O Hf O O O O O O O O O O O O Hf O O Hf O O Hf Hf O O V O O O O O O O O O V O O V V O O O Lu O Lu Lu Lu O", "tags": "001111010100100111101010100001111000001110011111100001000101111000001001212112212111211222221112121212211222212222211212111111122121111222211212111111111111111111111111", "positions_angstrom": [[3.792, 8.636, 7.429], [7.759, 6.128, 5.696], [9.75, 1.067, 9.142], [7.428, 8.266, 10.83], [10.469, 8.763, 8.643], [1.93, 9.686, 10.771], [2.529, 9.743, 5.5], [4.182, 5.265, 9.622], [0.84, 8.974, 7.303], [9.655, 7.402, 8.714], [9.82, 1.981, 7.831], [0.315, 0.647, 5.811], [1.049, 8.746, 9.854], [5.934, 2.507, 5.405], [5.158, 8.145, 8.17], [6.812, 9.704, 11.099], [7.54, 2.798, 12.159], [3.152, 1.286, 8.842], [5.045, 1.903, 12.154], [5.305, 6.587, 7.788], [0.766, 1.572, 11.647], [7.894, 6.068, 7.307], [4.394, 5.276, 11.21], [7.062, 10.428, 5.359], [6.143, 2.626, 9.848], [6.581, 5.103, 5.247], [7.075, 1.338, 7.557], [5.059, 8.904, 5.122], [7.426, 7.683, 5.287], [4.847, 8.263, 9.725], [2.984, 8.736, 11.631], [6.357, 0.03, 9.769], [6.071, 2.898, 11.461], [0.003, 4.905, 5.834], [1.467, 10.311, 6.584], [2.9, 5.617, 5.629], [6.392, 8.9, 7.427], [5.436, 4.038, 5.713], [3.01, 4.588, 11.683], [5.379, 9.406, 11.968], [8.651, 1.642, 10.152], [0.161, 3.307, 5.681], [8.515, 2.015, 5.508], [5.707, 4.473, 11.644], [1.372, 10.478, 12.081], [0.601, 0.968, 10.062], [2.906, 2.723, 9.614], [8.466, 1.547, 11.772], [6.098, 1.35, 8.851], [7.073, 1.446, 5.939], [10.377, 5.223, 7.433], [4.625, 1.343, 8.137], [3.629, 8.592, 5.793], [8.754, 5.271, 9.702], [6.535, 8.962, 5.788], [9.963, 1.967, 6.211], [4.356, 5.309, 8.052], [0.683, 3.241, 11.037], [9.2, 5.596, 5.113], [2.286, 3.314, 11.024], [3.08, 0.134, 10.026], [4.469, 8.226, 11.272], [9.448, 10.018, 8.759], [1.372, 5.433, 5.161], [4.016, 4.548, 5.042], [2.956, 5.472, 7.254], [5.168, 4.098, 7.328], [2.117, 0.875, 7.658], [2.338, 2.092, 12.164], [3.246, 7.139, 5.221], [9.157, 5.873, 8.286], [9.891, 1.554, 12.509], [4.333, 7.461, 23.958], [6.067, 7.047, 18.405], [0.836, 10.276, 23.914], [7.87, 7.907, 18.486], [4.463, 9.159, 20.08], [0.835, 3.656, 22.424], [4.336, 8.907, 22.436], [0.481, 2.689, 16.419], [6.087, 5.071, 21.942], [2.55, 5.31, 19.77], [8.342, 6.58, 13.547], [0.762, 6.534, 20.16], [4.334, 3.655, 22.426], [7.875, 3.97, 20.363], [7.071, 9.862, 17.984], [6.087, 10.321, 21.952], [0.834, 5.021, 23.899], [7.833, 10.275, 23.913], [7.837, 5.022, 23.899], [2.585, 5.07, 21.943], [6.228, 10.488, 15.366], [4.201, 6.435, 20.011], [2.749, 10.331, 19.838], [7.832, 2.217, 23.954], [0.796, 3.928, 20.24], [7.832, 7.462, 23.957], [9.668, 9.187, 18.23], [6.084, 6.317, 23.529], [7.946, 9.835, 15.983], [4.333, 2.215, 23.957], [0.835, 8.909, 22.439], [7.99, 2.634, 18.915], [6.096, 0.149, 19.737], [2.586, 2.541, 22.141], [9.585, 7.794, 22.147], [7.835, 8.908, 22.438], [9.584, 10.321, 21.957], [6.012, 5.56, 19.876], [6.084, 7.794, 22.146], [2.584, 10.322, 21.954], [9.584, 6.316, 23.529], [9.583, 1.074, 23.538], [2.584, 6.317, 23.529], [0.79, 9.363, 20.297], [9.554, 5.371, 19.831], [0.835, 2.218, 23.953], [9.428, 10.363, 19.862], [6.084, 1.07, 23.536], [7.869, 6.481, 20.064], [0.775, 7.867, 18.641], [9.58, 6.645, 18.107], [7.814, 9.106, 20.283], [4.312, 1.146, 20.192], [7.764, 2.651, 16.761], [7.832, 1.133, 20.281], [9.584, 2.542, 22.143], [4.339, 10.273, 23.91], [9.792, 1.511, 18.768], [4.336, 5.021, 23.899], [6.553, 4.462, 18.222], [4.425, 8.629, 16.26], [6.106, 1.96, 18.694], [0.802, 2.907, 18.4], [9.586, 5.07, 21.941], [6.083, 2.542, 22.142], [7.834, 3.656, 22.424], [2.585, 7.796, 22.146], [4.387, 3.915, 20.148], [4.072, 2.463, 18.636], [2.585, 1.072, 23.536], [9.116, 0.973, 15.369], [0.835, 7.462, 23.958], [9.381, 2.572, 15.831], [10.436, 7.008, 15.009], [8.889, 9.186, 14.273], [9.509, 4.036, 18.286], [4.619, 6.741, 11.839], [4.307, 0.492, 17.576], [3.579, 0.3, 14.785], [7.878, 7.852, 16.391], [2.327, 9.14, 18.295], [2.58, 3.916, 18.265], [4.603, 10.261, 16.034], [10.192, 7.673, 12.111], [7.694, 0.153, 12.055], [9.631, 7.754, 13.719], [6.3, 3.762, 16.673], [6.655, 4.934, 15.573], [9.176, 3.854, 14.819], [4.743, 3.156, 16.643], [3.708, 0.477, 12.726], [2.31, 6.587, 18.159], [4.077, 7.827, 18.261], [8.673, 5.948, 15.704], [8.549, 6.613, 11.28], [2.139, 1.488, 18.906]]}, "structure_after_r2SCAN": {"cell_angstrom": [10.5, 10.5, 29.0], "elements": "O Si Si O Si Si O O O O O O O O Si Si O Si O O Si O Si O O O O O O O O O Si Si Si Si O Si O O O O O O O O O Si Si Si O O Si O Si Si Si O O Si O Si O O O O O O O O Si O O O O Hf O Hf Hf O O Hf O O Hf O O O O O O O O O Hf O O O O Hf Hf O Hf Hf Hf O O Hf O Hf O O Hf Hf Hf O Hf O Hf Hf O Hf O O O O O O O O O O O O Hf O O Hf O O Hf Hf O O V O O O O O O O O O V O O V V O O O Lu O Lu Lu Lu O", "tags": "001111010100100111101010100001111000001110011111100001000101111000001001212112212111211222221112121212211222212222211212111111122121111222211212111111111111111111111111", "positions_angstrom": [[3.792, 8.636, 7.429], [7.759, 6.128, 5.696], [9.743, 1.06, 9.137], [7.451, 8.254, 10.847], [10.46, 8.76, 8.636], [1.916, 9.688, 10.756], [2.529, 9.743, 5.5], [4.184, 5.262, 9.623], [0.84, 8.974, 7.303], [9.648, 7.396, 8.719], [9.82, 1.981, 7.831], [0.315, 0.647, 5.811], [1.036, 8.742, 9.846], [5.934, 2.507, 5.405], [5.158, 8.145, 8.17], [6.817, 9.689, 11.097], [7.528, 2.779, 12.161], [3.152, 1.29, 8.838], [5.037, 1.887, 12.11], [5.305, 6.587, 7.788], [0.754, 1.57, 11.634], [7.894, 6.068, 7.307], [4.377, 5.267, 11.211], [7.062, 10.428, 5.359], [6.159, 2.631, 9.834], [6.581, 5.103, 5.247], [7.075, 1.338, 7.557], [5.059, 8.904, 5.122], [7.426, 7.683, 5.287], [4.852, 8.256, 9.724], [2.976, 8.73, 11.607], [6.359, 0.022, 9.77], [6.067, 2.889, 11.446], [0.003, 4.905, 5.834], [1.467, 10.311, 6.584], [2.9, 5.617, 5.629], [6.392, 8.9, 7.427], [5.436, 4.038, 5.713], [2.984, 4.59, 11.669], [5.381, 9.386, 11.957], [8.648, 1.628, 10.152], [0.161, 3.307, 5.681], [8.515, 2.015, 5.508], [5.687, 4.459, 11.647], [1.363, 10.47, 12.071], [0.596, 0.948, 10.053], [2.899, 2.723, 9.608], [8.46, 1.533, 11.768], [6.1, 1.346, 8.85], [7.073, 1.446, 5.939], [10.377, 5.223, 7.433], [4.625, 1.343, 8.137], [3.629, 8.592, 5.793], [8.753, 5.231, 9.68], [6.535, 8.962, 5.788], [9.963, 1.967, 6.211], [4.356, 5.309, 8.052], [0.662, 3.231, 11.012], [9.2, 5.596, 5.113], [2.263, 3.313, 11.014], [3.079, 0.135, 10.022], [4.461, 8.212, 11.266], [9.437, 10.013, 8.744], [1.372, 5.433, 5.161], [4.016, 4.548, 5.042], [2.956, 5.472, 7.254], [5.168, 4.098, 7.328], [2.117, 0.875, 7.658], [2.317, 2.095, 12.155], [3.246, 7.139, 5.221], [9.157, 5.873, 8.286], [9.886, 1.552, 12.506], [4.519, 7.218, 23.798], [6.24, 6.8, 18.249], [1.022, 10.032, 23.753], [8.034, 7.668, 18.337], [4.648, 8.916, 19.907], [1.021, 3.412, 22.263], [4.522, 8.664, 22.276], [0.69, 2.366, 16.273], [6.274, 4.827, 21.781], [2.726, 5.071, 19.607], [8.512, 6.397, 13.525], [0.931, 6.299, 19.985], [4.521, 3.412, 22.265], [8.082, 3.727, 20.207], [7.238, 9.631, 17.835], [6.273, 10.077, 21.791], [1.02, 4.778, 23.738], [8.019, 10.032, 23.752], [8.023, 4.779, 23.738], [2.772, 4.826, 21.782], [6.356, 10.274, 15.22], [4.369, 6.194, 19.852], [2.933, 10.088, 19.677], [8.019, 1.974, 23.794], [0.972, 3.689, 20.08], [8.019, 7.219, 23.796], [9.839, 8.952, 18.07], [6.27, 6.074, 23.368], [8.076, 9.617, 15.84], [4.519, 1.972, 23.796], [1.021, 8.666, 22.278], [8.174, 2.388, 18.765], [6.273, -0.084, 19.592], [2.772, 2.298, 21.98], [9.771, 7.551, 21.986], [8.021, 8.665, 22.277], [9.77, 10.078, 21.796], [6.19, 5.32, 19.723], [6.27, 7.551, 21.985], [2.77, 10.078, 21.793], [9.77, 6.073, 23.368], [9.769, 0.831, 23.377], [2.771, 6.074, 23.368], [0.975, 9.113, 20.133], [9.731, 5.122, 19.665], [1.021, 1.974, 23.792], [9.613, 10.12, 19.708], [6.27, 0.827, 23.375], [8.055, 6.242, 19.91], [0.954, 7.631, 18.465], [9.739, 6.392, 17.93], [8.002, 8.864, 20.124], [4.495, 0.908, 20.036], [7.958, 2.41, 16.612], [8.015, 0.885, 20.124], [9.77, 2.299, 21.982], [4.525, 10.03, 23.75], [9.992, 1.282, 18.656], [4.522, 4.778, 23.738], [6.783, 4.23, 18.083], [4.56, 8.391, 16.084], [6.292, 1.722, 18.542], [0.996, 2.655, 18.246], [9.772, 4.826, 21.78], [6.269, 2.299, 21.982], [8.02, 3.413, 22.263], [2.772, 7.552, 21.986], [4.582, 3.679, 19.987], [4.262, 2.227, 18.478], [2.771, 0.829, 23.376], [9.25, 0.74, 15.239], [1.021, 7.218, 23.797], [9.591, 2.332, 15.686], [10.652, 6.823, 14.95], [9.052, 8.996, 14.137], [9.704, 3.793, 18.095], [4.605, 6.732, 11.846], [4.476, 0.249, 17.436], [3.663, 0.117, 14.701], [8.05, 7.632, 16.25], [2.502, 8.899, 18.134], [2.761, 3.677, 18.108], [4.734, 10.033, 15.885], [10.322, 7.475, 12.036], [7.695, 0.138, 12.058], [9.818, 7.558, 13.662], [6.51, 3.534, 16.528], [6.868, 4.719, 15.45], [9.412, 3.66, 14.724], [4.938, 2.958, 16.515], [3.692, 0.454, 12.659], [2.478, 6.336, 17.989], [4.248, 7.576, 18.082], [8.92, 5.722, 15.654], [8.563, 6.557, 11.267], [2.327, 1.25, 18.765]]}, "run_times": ["melt and quench of 2 cells with the learned potential PET-MAD, 64 runs (168 atoms): 2,407 to 5,410 s each on 4 vCPUs (AMD EPYC, Intel Xeon).", "r²SCAN relaxation, 128 runs (168 atoms): 108 to 1,601 s each on 16 vCPUs (AMD EPYC, Intel Xeon).", "HSE06 single point, 4 runs (168 atoms): 664 to 1,218 s each on 16 vCPUs (AMD EPYC, Intel Xeon)."]}